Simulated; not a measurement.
{"formula": "NaCaB5O6(OH)6·5H2O", "space_group": "P-1", "property": "the elastic constants, and the bulk, shear and Young's moduli", "method": {"name": "small strains, starting from the crystal as relaxed in PBEsol", "program": "our DFT code", "run_in": "PBEsol", "as_run": ["Our DFT code strained the relaxed crystal, in PBEsol."], "in_general": "The cell is strained slightly along each independent direction, its atoms are relaxed, and the elastic constants are read from the stresses, in the ground state's own method and magnetic order. The moduli are Hill's means for a dense polycrystal at 0 K. They say how a perfect crystal gives at first, and nothing of when it yields or breaks. Our DFT code, VASP or ABINIT gives the forces and stresses, and our own scripts fit the constants to them. Outside our DFT code they also relax the atoms, and they correct VASP's stress for its cutoff."}, "notes": ["Our DFT code strained the relaxed crystal, in PBEsol."], "structure": {"cell": {"a": 6.549, "b": 8.636, "c": 12.671, "alpha": 104.72, "beta": 90.61, "gamma": 108.24}, "sites": [["Na", "2i", 0.2463, 0.4691, 0], ["Ca", "2i", 0.2967, 0.1432, 0.5242], ["H", "2i", 0.0273, 0.7825, 0.5574], ["H", "2i", 0.0991, 0.5888, 0.8402], ["H", "2i", 0.0668, 0.0833, 0.7071], ["H", "2i", 0.1011, 0.089, 0.9204], ["H", "2i", 0.1255, 0.1465, 0.1015], ["H", "2i", 0.1218, 0.408, 0.3317], ["H", "2i", 0.1267, 0.824, 0.8225], ["H", "2i", 0.1662, 0.4327, 0.6296], ["H", "2i", 0.3029, 0.0753, 0.7285], ["H", "2i", 0.3465, 0.1864, 0.9736], ["H", "2i", 0.2952, 0.5895, 0.5072], ["H", "2i", 0.3246, 0.7963, 0.0927], ["H", "2i", 0.3306, 0.792, 0.9625], ["H", "2i", 0.4176, 0.5361, 0.6472], ["H", "2i", 0.3885, 0.3557, 0.7992], ["H", "2i", 0.4942, 0.4463, 0.1832], ["B", "2i", 0.1039, 0.6443, 0.2282], ["B", "2i", 0.2232, 0.763, 0.4301], ["B", "2i", 0.2037, 0.1874, 0.2723], ["B", "2i", 0.3309, 0.9452, 0.2979], ["B", "2i", 0.4297, 0.8241, 0.7725], ["O", "2i", 0.0032, 0.4875, 0.8616], ["O", "2i", 0.0567, 0.1153, 0.1677], ["O", "2i", 0.0744, 0.8377, 0.497], ["O", "2i", 0.0933, 0.6224, 0.3322], ["O", "2i", 0.1331, 0.3082, 0.352], ["O", "2i", 0.1914, 0.1816, 0.9829], ["O", "2i", 0.2153, 0.7937, 0.2076], ["O", "2i", 0.1991, 0.0559, 0.3261], ["O", "2i", 0.2238, 0.1497, 0.7105], ["O", "2i", 0.2458, 0.7647, 0.8225], ["O", "2i", 0.3045, 0.4431, 0.5953], ["O", "2i", 0.3514, 0.7014, 0.493], ["O", "2i", 0.3803, 0.8975, 0.3946], ["O", "2i", 0.3966, 0.7678, 0.0242], ["O", "2i", 0.4281, 0.2664, 0.2422], ["O", "2i", 0.4655, 0.9704, 0.743], ["O", "2i", 0.4796, 0.4612, 0.853]], "relaxed_in": "PBEsol", "starting_structure": "a measured one from the Crystallography Open Database"}, "values": {"bulk_modulus_in_GPa": 43, "shear_modulus_in_GPa": 23, "Young's_modulus_in_GPa": 58}, "notes_on_the_results": {"notes": ["Elastic constants in GPa (atoms relaxed under strains of about 1%, x along a and y in the plane of a and b): C₁₁ = 88.8, C₁₂ = 20.7, C₁₃ = 23.1, C₂₂ = 95.0, C₂₃ = 28.3, C₃₃ = 73.1, C₄₄ = 21.7, C₅₅ = 17.4, C₆₆ = 19.9, C₁₄ = 0.2, C₁₅ = −0.3, C₁₆ = 4.5, C₂₄ = −8.7, C₂₅ = 0.8, C₂₆ = 8.6, C₃₄ = −2.3, C₃₅ = −2.2, C₃₆ = 3.5, C₄₅ = 3.6, C₄₆ = 0.5, C₅₆ = −1.6.", "A polycrystal, by Hill's mean: bulk modulus 43.4 GPa, shear modulus 22.8 GPa, Young's modulus 58.2 GPa, Poisson's ratio 0.28."]}, "run_times": {"this_calculation": ["Our DFT code, PBEsol relaxation in a fixed cell for the elastic constants, 13 runs (80 atoms, 30 k-points): from 16 s (1 step) to 91 s (8 steps) on 16 vCPUs, summing to 15 min."]}}